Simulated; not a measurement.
{"series": "Reductive elimination of H–X from TaHX4, in the gas", "what_changes": "the ligand X", "about": "These values are gathered from the members' own records, and the series may have further members that aren't given here. A pair of members is compared in the methods that have both. The methods disagree on it if two put it in opposite orders, each by more than any stated margin, and it's otherwise too close to tell if one is within that margin. Signs are counted likewise. A percentage is null where the mean size is within the margin. Agreement between methods doesn't show that they're right.", "quantities": [{"quantity": "the reaction's enthalpy at 298 K, in kJ/mol", "methods_and_checks": ["Single points, in Gaussian bases, on PBE0-D3(BJ) structures, with shared vibrational and spin–orbit terms. CCSD(T) is in a triple-zeta basis, with MP2's correction to quadruple zeta. A member may never have been made. The check that follows covers only the members that are marked as within it. On 16 measured enthalpies of reductive elimination (of H2, CH4, SiH4 or a halogen, mostly from groups 13 and 14), ωB97M-V is off by a mean of 11 kJ/mol (3.7%), and passes the marks that were set beforehand."], "members": [{"member": "TaHF4 (X = F)", "ωB97M-V": 274.1, "PBE0-D3(BJ)": 285.0, "r²SCAN-D4": 311.8, "ωB97M(2)": 277.2, "CCSD(T)": 274.2}, {"member": "TaHCl4 (X = Cl)", "note": "In ωB97M-V, TaCl3 is a mixture of spins (⟨S²⟩ is 0.44, against 0.00 for a pure singlet), and its energy isn't corrected for that. The methods disagree on the spin of TaCl3: the triplet is lower in PBE0-D3(BJ). Every value is for the singlet. Its own record has more doubts.", "ωB97M-V": 223.0, "PBE0-D3(BJ)": 244.9, "r²SCAN-D4": 252.5, "ωB97M(2)": 236.4, "CCSD(T)": 228.9}, {"member": "TaHBr4 (X = Br)", "note": "In ωB97M-V the broken-symmetry singlet (a mixture of spins, with ⟨S²⟩ = 0.60 in ωB97M-V) of TaBr3 is only 1 kJ/mol higher, which is too little to be sure of its spin.", "ωB97M-V": 229.5, "PBE0-D3(BJ)": 245.6, "r²SCAN-D4": 255.8, "ωB97M(2)": 250.4, "CCSD(T)": 245.6}, {"member": "TaHI4 (X = I)", "note": "ωB97M-V's reaction energy is 25 kJ/mol below CCSD(T)'s 249 (both electronic), so the main value is unsure. Its own record has more doubts.", "ωB97M-V": 214.5, "PBE0-D3(BJ)": 239.6, "r²SCAN-D4": 243.1, "ωB97M(2)": 246.1, "CCSD(T)": 239.5}, {"member": "TaH(NMe2)4 (X = NMe2, dimethylamido)", "ωB97M-V": 225.3, "PBE0-D3(BJ)": 229.3, "r²SCAN-D4": 240.8, "ωB97M(2)": 232.3, "CCSD(T)": 228.6}, {"member": "TaH(OMe)4 (X = OMe, methoxo)", "ωB97M-V": 239.2, "PBE0-D3(BJ)": 249.8, "r²SCAN-D4": 274.1, "ωB97M(2)": 244.6, "CCSD(T)": 241.3}, {"member": "TaH(OEt)4 (X = OEt, ethoxo)", "ωB97M-V": 242.7, "PBE0-D3(BJ)": 252.3, "r²SCAN-D4": 274.9, "ωB97M(2)": 248.1, "CCSD(T)": 245.3}], "agreement": {"margin": 4.0, "all methods": {"on_each_member's_sign": {"agree": 7, "disagree": 0}, "on_each_pair's_order": {"agree": 12, "disagree": 3, "too_close_to_tell": 6}}, "PBE0-D3(BJ) against ωB97M-V": {"on_each_member's_sign": {"agree": 7, "disagree": 0}, "on_each_pair's_order": {"agree": 17, "disagree": 1, "too_close_to_tell": 3}, "mean_difference": 14.0, "mean_absolute_difference_as_percent_of_the_mean_size": 6.0, "mean_absolute_difference_in_changes_between_members_as_percent_of_their_mean_size": 40.2}, "r²SCAN-D4 against ωB97M-V": {"on_each_member's_sign": {"agree": 7, "disagree": 0}, "on_each_pair's_order": {"agree": 17, "disagree": 0, "too_close_to_tell": 4}, "mean_difference": 29.2, "mean_absolute_difference_as_percent_of_the_mean_size": 12.4, "mean_absolute_difference_in_changes_between_members_as_percent_of_their_mean_size": 37.7}, "ωB97M(2) against ωB97M-V": {"on_each_member's_sign": {"agree": 7, "disagree": 0}, "on_each_pair's_order": {"agree": 13, "disagree": 3, "too_close_to_tell": 5}, "mean_difference": 12.4, "mean_absolute_difference_as_percent_of_the_mean_size": 5.3, "mean_absolute_difference_in_changes_between_members_as_percent_of_their_mean_size": 53.6}, "CCSD(T) against ωB97M-V": {"on_each_member's_sign": {"agree": 7, "disagree": 0}, "on_each_pair's_order": {"agree": 14, "disagree": 3, "too_close_to_tell": 4}, "mean_difference": 7.87, "mean_absolute_difference_as_percent_of_the_mean_size": 3.3, "mean_absolute_difference_in_changes_between_members_as_percent_of_their_mean_size": 45.7}}}, {"quantity": "the saddle point's enthalpy over the separate reactants at 298 K, in kJ/mol", "methods_and_checks": ["Single points, in Gaussian bases, on PBE0-D3(BJ) structures, with shared vibrational and spin–orbit terms. CCSD(T) is in a triple-zeta basis, with MP2's correction to quadruple zeta. A member may never have been made. The check that follows covers only the members that are marked as within it. A check on 9 measured activation energies (of β-hydride elimination from alkyls of B, Al and Ga, and of the decay of SiH4, Si2H6 and GeH4) missed its marks, as only 5 gave a saddle in PBE0. With ωB97M-V added for such saddles, 9 of the same cases give one, and ωB97M-V is off by a mean of 10 kJ/mol (6.3%), and most on Si2H6, whose saddle lies under its products. Its changes between like molecules are 83% off, and too few are clear for a verdict."], "members": [{"member": "TaHF4 (X = F)", "note": "In enthalpy the saddle lies below the separate products, so parting those takes more than this barrier.", "ωB97M-V": 265.1, "PBE0-D3(BJ)": 267.0, "r²SCAN-D4": 275.2, "ωB97M(2)": 268.1, "CCSD(T)": 268.6}, {"member": "TaHCl4 (X = Cl)", "note": "In ωB97M-V, TaCl3 is a mixture of spins (⟨S²⟩ is 0.44, against 0.00 for a pure singlet), and its energy isn't corrected for that. The DFT code warned of the saddle in ωB97M-V (changed spin), so that method's value is less sure. The DFT code warned of the saddle in ωB97M(2) (changed spin), so that method's value is less sure. The DFT code warned of the saddle in r²SCAN-D4 (changed spin), so that method's value is less sure. Its own record has more doubts.", "ωB97M-V": 236.2, "PBE0-D3(BJ)": 241.2, "r²SCAN-D4": 242.8, "ωB97M(2)": 241.6, "CCSD(T)": 236.8}, {"member": "TaHI4 (X = I)", "note": "PBE0-D3(BJ) gave no saddle here that could be followed down to both sides, so for this barrier the structures and vibrations of the saddle and the reactants are ωB97M-V's. The saddle is a singlet, and leads to products of that spin or to their complex. Reaching the triplet product needs a change of spin, and a saddle in that spin may lie lower. ωB97M-V's reaction energy is 25 kJ/mol below CCSD(T)'s 249 (both electronic), so the main value is unsure. In ωB97M-V, the saddle is a mixture of spins (⟨S²⟩ is 0.66, against 0.00 for a pure singlet), and its energy isn't corrected for that.", "ωB97M-V": 214.5, "PBE0-D3(BJ)": 219.7, "r²SCAN-D4": 211.1, "ωB97M(2)": 236.9, "CCSD(T)": 224.3}, {"member": "TaH(NMe2)4 (X = NMe2, dimethylamido)", "note": "In enthalpy the saddle lies below the separate products, so parting those takes more than this barrier.", "ωB97M-V": 210.7, "PBE0-D3(BJ)": 198.7, "r²SCAN-D4": 202.7, "ωB97M(2)": 208.1, "CCSD(T)": 204.9}, {"member": "TaH(OMe)4 (X = OMe, methoxo)", "note": "In enthalpy the saddle lies below the separate products, so parting those takes more than this barrier.", "ωB97M-V": 233.1, "PBE0-D3(BJ)": 229.5, "r²SCAN-D4": 231.8, "ωB97M(2)": 230.8, "CCSD(T)": 226.8}, {"member": "TaH(OEt)4 (X = OEt, ethoxo)", "note": "In enthalpy the saddle lies below the separate products, so parting those takes more than this barrier.", "ωB97M-V": 233.3, "PBE0-D3(BJ)": 230.5, "r²SCAN-D4": 232.1, "ωB97M(2)": 231.0, "CCSD(T)": 226.8}], "agreement": {"margin": 4.0, "all methods": {"on_each_member's_sign": {"agree": 6, "disagree": 0}, "on_each_pair's_order": {"agree": 9, "disagree": 2, "too_close_to_tell": 4}}, "PBE0-D3(BJ) against ωB97M-V": {"on_each_member's_sign": {"agree": 6, "disagree": 0}, "on_each_pair's_order": {"agree": 11, "disagree": 0, "too_close_to_tell": 4}, "mean_difference": -1.05, "mean_absolute_difference_as_percent_of_the_mean_size": 2.2, "mean_absolute_difference_in_changes_between_members_as_percent_of_their_mean_size": 34.5}, "r²SCAN-D4 against ωB97M-V": {"on_each_member's_sign": {"agree": 6, "disagree": 0}, "on_each_pair's_order": {"agree": 11, "disagree": 0, "too_close_to_tell": 4}, "mean_difference": 0.467, "mean_absolute_difference_as_percent_of_the_mean_size": 2.2, "mean_absolute_difference_in_changes_between_members_as_percent_of_their_mean_size": 35.8}, "ωB97M(2) against ωB97M-V": {"on_each_member's_sign": {"agree": 6, "disagree": 0}, "on_each_pair's_order": {"agree": 9, "disagree": 2, "too_close_to_tell": 4}, "mean_difference": 3.93, "mean_absolute_difference_as_percent_of_the_mean_size": 2.7, "mean_absolute_difference_in_changes_between_members_as_percent_of_their_mean_size": 45.5}, "CCSD(T) against ωB97M-V": {"on_each_member's_sign": {"agree": 6, "disagree": 0}, "on_each_pair's_order": {"agree": 9, "disagree": 0, "too_close_to_tell": 6}, "mean_difference": -0.783, "mean_absolute_difference_as_percent_of_the_mean_size": 2.3, "mean_absolute_difference_in_changes_between_members_as_percent_of_their_mean_size": 34.8}}}]}